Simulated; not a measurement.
{"formula": "Hf4InGaC2", "space_group": "P-6m2", "property": "relaxed structure and formation energy", "method": {"name": "r²SCAN", "program": "dft", "known_error": "On alloys and other crystals with few anions or none in our tests, it missed measured formation enthalpies by 0.05 eV per atom and volumes by 1.5% on average. Its competing phases and elements may have used any of our builds. Put on one zero, their energies agreed within 0.13 meV per atom in nine of ten, but about one magnetic run in fifty ended in another state."}, "notes": ["A learned potential took the relaxation's first steps, and DFT finished it. No distortion of lower symmetry was looked for, except any that an order of spins or orbitals brings, so the crystal may be unstable against one.", "The values with spin–orbit coupling rest on a further run, with no atom moved. All the others leave it out.", "The hull is built from a list of measured and predicted phases of these elements, in the same method. Most of those were relaxed by a learned potential and then loosely by DFT, which in a few left the potential's cell as it was.", "In our tests the cohesive energies of 22 transition metals missed by 0.4 eV per atom on average, and a compound carries its elements' errors in proportion.", "The states at the Fermi level are averaged over about 0.1 eV.", "A label such as Hf1 counts that element's sites, in the structure's order.", "Our list of phases has no other structure of this formula, so none was compared."], "structure": {"cell": {"a": 3.297, "c": 14.361}, "sites": [["Hf", "2g", 0, 0, 0.3443], ["Hf", "2h", "1/3", "2/3", 0.1726], ["In", "1a", 0, 0, 0], ["Ga", "1d", "1/3", "2/3", 0.5], ["C", "2i", "2/3", "1/3", 0.2576]], "relaxed_in": "r²SCAN", "before_relaxation": {"source": "a calculated one from the Open Quantum Materials Database", "space_group": "P-6m2", "cell": {"a": 3.305, "c": 14.448}, "sites": [["Hf", "2g", 0, 0, 0.3428], ["Hf", "2h", "1/3", "2/3", 0.1724], ["In", "1a", 0, 0, 0], ["Ga", "1d", "1/3", "2/3", 0.5], ["C", "2i", "2/3", "1/3", 0.2567]]}}, "values": {"formation_energy_eV_per_atom": -0.831, "energy_above_hull_meV_per_atom": 21, "cohesive_energy_eV_per_atom": 6.57, "band_gap_eV": 0.0, "states_at_fermi_level_per_eV_per_atom": 0.24, "unenhanced_sommerfeld_coefficient_mJ_per_K2_per_mol_of_atoms": 0.57, "density_g_per_cm3": 11.33, "volume_Å3_per_atom": 16.89, "magnetic_order": "none", "formation_energy_with_spin_orbit_eV_per_atom": -0.834, "band_gap_with_spin_orbit_eV": 0.0, "states_at_fermi_level_with_spin_orbit_per_eV_per_atom": 0.24, "dimensions_of_bonding": 3, "is_polar": false, "nearest_neighbours_Å": {"Hf–C": 2.26, "Hf–Ga": 2.94, "Hf–In": 3.13}, "neighbours": {"Hf1": "3 C at 2.27 Å, 3 Ga at 2.94 Å and 9 Hf (3 at 3.11 and 6 at 3.30 Å)", "Hf2": "3 C at 2.26 Å, 9 Hf (3 at 3.11 and 6 at 3.30 Å) and 3 In at 3.13 Å", "In": "6 Hf at 3.13 Å and 6 In at 3.30 Å [anticuboctahedron]", "Ga": "6 Hf at 2.94 Å and 6 Ga at 3.30 Å [anticuboctahedron]", "C": "6 Hf (3 at 2.26 and 3 at 2.27 Å) [CHf₆ octahedron, angles 87 to 94°]"}, "lowest_mixture_of_other_formulas": [{"formula": "Hf3InC2", "space_group": "P6_3/mmc", "share_of_atoms": 0.75, "formation_energy_eV_per_atom": -0.935, "structure_is_from": "Alexandria"}, {"formula": "HfGa", "space_group": "I4_1/amd", "share_of_atoms": 0.25, "formation_energy_eV_per_atom": -0.604, "structure_is_by_analogy": true}], "energy_above_that_mixture_meV_per_atom": 21}, "notes_on_the_results": {"notes": ["Through its 3 C, each Hf shares edges with 3 Hf, and corners with 9 Hf (Hf–C–Hf 93 to 180°). That count leaves out In and Ga.", "The formation energy is relative to hcp Hf, tetragonal In, α-Ga and graphite.", "The HfGa in the mixture lies 29 meV per atom below a measured form, which is in space group Pbcm (COD 1522450).", "No lower state came from starting with parallel spins."]}, "run_times": {"relaxation_and_ground_state": ["The learned potential PET-MAD, first guess at the structure, which DFT may not use (8 atoms): 14 s on 4 vCPUs (AMD EPYC).", "r²SCAN single point, 5 runs (8 atoms): from 13 s (363 k-points, light settings) to 27 s (900 k-points) on 4 vCPUs (AMD EPYC), summing to 92 s.", "r²SCAN relaxation (8 atoms, 363 k-points, 5 steps): 23 s on 4 vCPUs (AMD EPYC).", "r²SCAN single point with band energies (8 atoms, 432 k-points, bands at 150 k-points): 31 s on 4 vCPUs (AMD EPYC).", "r²SCAN single point with density of states (8 atoms, 162 k-points, 1,296-point k-mesh for the density of states): 19 s on 4 vCPUs (AMD EPYC).", "r²SCAN+SOC single point with density of states (8 atoms, 162 k-points, 1,296-point k-mesh for the density of states): 23 s on 16 vCPUs (AMD EPYC).", "Together these used 18 vCPU-minutes."]}}